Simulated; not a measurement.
{"formula": "NiFe(PO4)2", "space_group": "P2_1/m", "property": "orbital make-up of the electronic states", "method": {"name": "r²SCAN+U (U = 2.4 eV on Ni and 2.5 eV on Fe), with Löwdin's projections of the states", "program": "our DFT code", "known_error": "In our tests on eleven compounds of Cr to Ni, VASP's U, which acts on other orbitals than our DFT code's, gave the d states 1 to 9 points more of the valence edge, in one made the lowest empty state another band's, and moved the d states' centre up by up to 0.4 eV and the anion's p down by up to 0.6 in the five where those were compared, while another choice of orbitals often changes a share by 10 to 60% of itself."}, "notes": ["Our DFT code projects the states on free atoms' orbitals, made orthogonal by Löwdin's method, and our own script averages over energy, so counts and shares are approximate.", "A shell's centre is the mean energy of the middle 80% of its filled states, over all its element's atoms, and its marks are the means around their 10% and 90% points. Its count includes its share of the bonds, so a formally empty shell has one too.", "What a shell has below the lowest energy that is counted, as in the 2s bands of N, O and F, is left out, so its count can be short.", "Energies are from the valence-band top, and states are counted down to −12 eV. A shell may have gaps between its marks, so its centre is a mean and needn't be a level. Weight in a distant band can pull a mark far out, and the centre too.", "The U lowers the filled states of the shell that it acts on and raises the empty ones, so these figures depend on its size.", "The shares of the highest filled and the lowest empty state are means over any states that are degenerate with them. Those within 0.3 eV can differ, since a flatter band nearby can outweigh that state.", "The rest of the states lies in shells that aren't named, such as most elements' outer s, or in no orbital, as between the atoms. Most metals' empty p shells aren't projected on, so their neighbours' counts and shares take in part of that weight.", "The remaining notes are on the crystal's structure and ground state.", "In our tests on oxides, the gap in r²SCAN with a U missed measured ones by 0.5 eV on average, and was about as often too wide as too narrow.", "r²SCAN+U can choose the wrong magnetic order, or give one to a crystal that really has none."], "caution": "The crystal's structure or ground state is in some doubt; see the notes after the results.", "structure": {"cell": {"a": 4.739, "b": 5.736, "c": 9.685, "beta": 90.72}, "sites": [["Ni", "2e", 0.0701, 0.25, 0.221], ["Fe", "2e", 0.439, 0.25, 0.7272], ["P", "2e", 0.6129, 0.25, 0.4026], ["P", "2e", 0.8927, 0.25, 0.9129], ["O", "2e", 0.2061, 0.25, 0.8895], ["O", "2e", 0.2911, 0.25, 0.3815], ["O", "2e", 0.66, 0.25, 0.5577], ["O", "2e", 0.8269, 0.25, 0.0665], ["O", "4f", 0.2399, 0.5406, 0.6688], ["O", "4f", 0.2619, 0.5432, 0.1624]], "relaxed_in": "r²SCAN+U (U = 2.4 eV on Ni and 2.5 eV on Fe)", "starting_structure": "a calculated one from the Alexandria database"}, "values": {"filled_shells": {"Ni 3d": {"electrons_per_atom": 8.0, "centre_eV": -3.24, "lower_mark_eV": -5.6, "upper_mark_eV": -1.1}, "Fe 3d": {"electrons_per_atom": 5.6, "centre_eV": -5.79, "lower_mark_eV": -7.5, "upper_mark_eV": -1.9}, "P 3p": {"electrons_per_atom": 1.0, "centre_eV": -5.19, "lower_mark_eV": -6.9, "upper_mark_eV": -2.4}, "O 2p": {"electrons_per_atom": 5.0, "centre_eV": -3.08, "lower_mark_eV": -6.8, "upper_mark_eV": -0.6}}, "shares_within_0.3_eV_of_the_valence_band_top_percent": {"O 2p": 88, "Ni 3d": 6, "Fe 3d": 4, "the rest": 2}, "shares_within_0.3_eV_of_the_conduction_band_bottom_percent": {"O 2p": 66, "Ni 3d": 27, "Fe 3d": 1, "P 3p": 1, "the rest": 4}, "shares_of_the_highest_filled_state_percent": {"O 2p": 85, "Fe 3d": 9, "Ni 3d": 4, "the rest": 2}, "shares_of_the_lowest_empty_state_percent": {"O 2p": 62, "Ni 3d": 30, "P 3p": 1, "Fe 3d": 1, "the rest": 6}}, "ground_state": {"method": "r²SCAN+U", "program": "our DFT code", "energy_above_hull_meV_per_atom": 81, "magnetic_order": "antiferromagnetic"}, "notes_on_the_results": {"notes": ["The remaining notes are on the crystal's structure and ground state.", "The electrons with a U may settle in several states, and this is the lowest that a search found in this cell."]}, "run_times": {"this_property": ["Our DFT code, r²SCAN+U single point with density of states (48 atoms, 45 k-points, 360-point k-mesh for the density of states, spin-polarised): 4.2 min on 16 vCPUs (AMD EPYC)."]}}